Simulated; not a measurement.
{"formula": "Ba2LaCrO6", "space_group": "C2/m", "property": "orbital make-up of the electronic states", "method": {"name": "r²SCAN+U (U = 1 eV on Cr), with Löwdin's projections of the states", "program": "our DFT code", "known_error": "In our tests on eleven compounds of Cr to Ni, VASP's U, which acts on other orbitals than our DFT code's, gave the d states 1 to 9 points more of the valence edge, in one made the lowest empty state another band's, and moved the d states' centre up by up to 0.4 eV and the anion's p down by up to 0.6 in the five where those were compared, while another choice of orbitals often changes a share by 10 to 60% of itself."}, "notes": ["Our DFT code projects the states on free atoms' orbitals, made orthogonal by Löwdin's method, and our own script averages over energy, so counts and shares are approximate.", "A shell's centre is the mean energy of the middle 80% of its filled states, over all its element's atoms, and its marks are the means around their 10% and 90% points. Its count includes its share of the bonds, so a formally empty shell has one too.", "What a shell has below the lowest energy that is counted, as in the 2s bands of N, O and F, is left out, so its count can be short.", "Energies are from the valence-band top, and states are counted down to −12 eV, or −17 for Ba 5p. A shell may have gaps between its marks, so its centre is a mean and needn't be a level. Weight in a distant band can pull a mark far out, and the centre too.", "The U lowers the filled states of the shell that it acts on and raises the empty ones, so these figures depend on its size.", "The shares of the highest filled and the lowest empty state are means over any states that are degenerate with them. Those within 0.3 eV can differ, since a flatter band nearby can outweigh that state.", "The rest of the states lies in shells that aren't named, such as most elements' outer s, or in no orbital, as between the atoms. Most metals' empty p shells aren't projected on, so their neighbours' counts and shares take in part of that weight.", "The empty d shell of Ba is projected on for the shares, and not for the counts.", "The d shells of Ba and La are wide enough to take in part of the neighbours' states, so their weight in the filled states can be too high.", "The f shell of La is empty in the free atom, so its count is mixed in from other states, and its weight in the filled states depends much on the projection.", "These states are calculated without spin–orbit coupling, which would split Ba 5p.", "The remaining notes are on the crystal's structure and ground state.", "r²SCAN+U can choose the wrong magnetic order, or give one to a crystal that really has none.", "With a U, an order of the d orbitals can distort a crystal far more than it really does."], "caution": "The crystal's structure or ground state is in some doubt; see the notes after the results.", "values": {"filled_shells": {"Ba 5p": {"electrons_per_atom": 5.9, "centre_eV": -11.4, "lower_mark_eV": -11.6, "upper_mark_eV": -10.9}, "La 5d": {"electrons_per_atom": 1.4, "centre_eV": -2.84, "lower_mark_eV": -7.1, "upper_mark_eV": -1.2}, "La 4f": {"electrons_per_atom": 0.3, "centre_eV": -1.8, "lower_mark_eV": -3.7, "upper_mark_eV": -0.8}, "Cr 3d": {"electrons_per_atom": 3.8, "centre_eV": -3.72, "lower_mark_eV": -4.5, "upper_mark_eV": -1.0}, "O 2p": {"electrons_per_atom": 4.9, "centre_eV": -2.17, "lower_mark_eV": -4.1, "upper_mark_eV": -0.7}}, "shares_within_0.3_eV_of_the_valence_band_top_percent": {"O 2p": 46, "Cr 3d": 43, "Ba 5d": 4, "La 5d": 2, "La 4f": 1, "the rest": 4}, "shares_within_0.3_eV_of_the_conduction_band_bottom_percent": {"Cr 3d": 62, "O 2p": 24, "La 5d": 6, "Ba 5d": 4, "La 4f": 1, "the rest": 4}, "shares_of_the_highest_filled_state_percent": {"O 2p": 50, "Cr 3d": 41, "Ba 5d": 3, "La 5d": 1, "the rest": 4}, "shares_of_the_lowest_empty_state_percent": {"Cr 3d": 63, "O 2p": 21, "Ba 5d": 7, "La 5d": 6, "the rest": 3}, "other_spins_edge_below_the_valence_band_top_eV": 0.42, "other_spins_edge_above_the_conduction_band_bottom_eV": 0.85, "top_and_bottom_have_opposite_spins": false}, "structure": {"cell": {"a": 10.339, "b": 5.921, "c": 5.987, "beta": 124.99}, "sites": [["Ba", "4i", 0.247, 0, 0.7451], ["La", "2a", 0, 0, 0], ["Cr", "2d", 0, 0.5, 0.5], ["O", "4i", 0.2755, 0, 0.2432], ["O", "8j", 0.0173, 0.2764, 0.3001]], "relaxed_in": "r²SCAN+U (U = 1 eV on Cr)", "starting_structure": "a calculated one from the Alexandria database"}, "ground_state": {"method": "r²SCAN+U", "program": "our DFT code", "energy_above_hull_meV_per_atom": 146, "magnetic_order": "ferromagnetic"}, "notes_on_the_results": {"notes": ["The highest energy at which Ba 5p holds most of the states is −11.23 eV, and the next band begins 6.30 eV above that.", "The remaining notes are on the crystal's structure and ground state.", "The crystal's relaxation began in space group Fm-3m with 10 atoms in the primitive cell, and didn't keep that symmetry.", "The electrons with a U may settle in several states, and this is the lowest that a search found in this cell.", "In our tests on oxides of tetravalent or pentavalent Cr, so narrow a gap in r²SCAN with a U was typically a quarter of HSE06's. So it may be several times too narrow, though the only one that we could set against measurement was too wide."]}, "run_times": {"this_property": ["Our DFT code, r²SCAN+U single point with density of states, 2 runs (20 atoms, 6×6×6 k-mesh, 11×11×11 k-mesh for the density of states, spin-polarised): 4.8 to 6.1 min each on 16 vCPUs.", "Of these, the runs added for the analysis of the shells (methods run: r²SCAN+U) used 98 vCPU-minutes.", "Of these, the runs added for the analysis of the band edges (methods run: r²SCAN+U) used 77 vCPU-minutes.", "A calculation may also rest on runs that weren't added for it."]}}